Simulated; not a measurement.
{"formula": "BaSr2As", "space_group": "R3m", "property": "Bader charges", "method": {"name": "r²SCAN+rVV10, with Bader's analysis of the density", "program": "our DFT code", "known_error": "In our tests on over 100 crystals, our DFT code's and VASP's mean charges of an element differed by 0.01 e in the median, and by about 0.3 e at most, in perchlorates, where our DFT code's match a calculation with all the electrons."}, "notes": ["A Bader charge is not an oxidation state: in a salt it's usually smaller, and in an alloy it also counts how the atoms share the space.", "Our own script averages the atoms' charges, and gives any maximum of the density on a bond between two like atoms of a non-metal or metalloid to those atoms.", "Electrons between the atoms, as in an electride, count as an atom's unless the density has a maximum there."], "caution": "Some of these results are doubtful; see the notes after them.", "values": {"mean_charges_e": {"Ba": null, "Sr": 1.3, "As": -2.12}, "mean_basin_volumes_Å3": {"Ba": 84.9, "Sr": 27.2, "As": 52.0}, "electrons_outside_the_atoms_per_formula_unit": null}, "structure": {"cell": {"a": 4.582, "c": 32.136}, "sites": [["Ba", "3a", 0, 0, 0], ["Sr", "3a", 0, 0, 0.2197], ["Sr", "3a", 0, 0, 0.4553], ["As", "3a", 0, 0, 0.8381]], "relaxed_in": "r²SCAN+rVV10", "starting_structure": "a calculated one from the Alexandria database"}, "ground_state": {"method": "r²SCAN+rVV10", "program": "our DFT code", "energy_above_hull_meV_per_atom": 77, "magnetic_order": "antiferromagnetic"}, "notes_on_the_results": {"notes": ["The density has maxima away from the nuclei, whose 0.13 electrons per formula unit belong to no atom.", "Some are so faint that a small change of the density could remove them. Ba has −0.35 e with them and about −0.48 without, so its charge is not settled.", "The remaining notes are on the crystal's structure and ground state.", "DFT often gives a metal weak moments that the real one lacks, so this one's may not be real.", "The ground state's bands, in r²SCAN+rVV10, touch or overlap only slightly, and that functional can close a real gap."]}, "run_times": {"this_property": ["Our DFT code, r²SCAN+rVV10 single point with Bader charges (8 atoms, 675 k-points, spin-polarised): 9.0 min on 16 vCPUs (AMD EPYC)."]}}